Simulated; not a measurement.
{"formula": "LaAlWO6", "space_group": "P312", "property": "Seebeck coefficient against doping and temperature", "of": {"carriers": "electrons"}, "method": {"name": "Boltzmann equation at a constant relaxation time, on HSE06's bands with spin–orbit coupling, as our own script fitted them to its levels and r²SCAN's", "program": "The DFT code and BoltzTraP2 26.3.1", "known_error": "In our only tests with gaps over 1 eV in r²SCAN, on three oxides and TiCoSb, whose gaps reach 2.2 eV, it fell short of all 14 measured coefficients, typically by a third."}, "notes": ["BoltzTraP2 interpolated the bands from 145 k-points that symmetry leaves distinct, and misses further points near the edges by about 2 meV.", "Each mass is that of one parabolic band with as many electrons and the same conductivity or Seebeck coefficient.", "The values without an axis are for grains of all orientations side by side.", "While one sign of carrier conducts, the coefficient depends on how the relaxation time changes with energy, and not on its length. The second set of values has scattering in proportion to the density of states, which in doped crystals missed measurements by more, nearly always falling short, and sometimes had the wrong sign.", "The highest power factor is sought among the dopings of 10¹⁷ to 10²¹ per cm³ that give the coefficient the carriers' own sign, and leave the Fermi level within 0.5 eV of the gap.", "Doping only moves the Fermi level in the static crystal's bands, which is crude at 10²¹ per cm³. Phonon drag and polarons are left out, and whether the crystal can be so doped or so heated isn't calculated.", "The remaining notes are on the crystal's structure and ground state.", "In a wide-gap oxide of Ti, V, Nb, Ta, Mo or W, the gap in r²SCAN is typically 0 to 15% below the measured edge of absorption, by our tests."], "structure": {"cell": {"a": 5.065, "c": 5.185}, "sites": [["La", "1a", 0, 0, 0], ["Al", "1d", "1/3", "2/3", 0.5], ["W", "1f", "2/3", "1/3", 0.5], ["O", "6l", 0.002, 0.3804, 0.7057]], "relaxed_in": "r²SCAN", "starting_structure": "a calculated one from the Alexandria database"}, "values": {"net_doping_per_cm3": [1e+18, 1e+19, 1e+20, 1e+21], "seebeck_coefficient_microvolt_per_K": {"300 K": [-528, -332, -152, -43], "600 K": [-624, -426, -235, -85], "900 K": [-684, -486, -291, -121]}, "seebeck_coefficient_with_scattering_by_density_of_states_microvolt_per_K": {"300 K": [-472, -277, -104, -2], "600 K": [-560, -363, -172, -18], "900 K": [-615, -417, -222, -47]}, "seebeck_coefficient_by_axis_microvolt_per_K": {"a": {"300 K": [-528, -332, -152, -44], "600 K": [-624, -427, -235, -86], "900 K": [-684, -486, -291, -120]}, "c": {"300 K": [-528, -332, -151, -39], "600 K": [-622, -425, -233, -83], "900 K": [-684, -486, -291, -123]}}, "conductivity_over_relaxation_time_1e18_per_ohm_m_s": {"300 K": [0.02, 0.2, 1.9, 14], "600 K": [0.017, 0.17, 1.7, 12], "900 K": [0.013, 0.13, 1.3, 9.7]}, "conductivity_over_relaxation_time_by_axis_1e18_per_ohm_m_s": {"a": {"300 K": [0.023, 0.23, 2.2, 16], "600 K": [0.02, 0.2, 1.9, 14], "900 K": [0.016, 0.16, 1.5, 11]}, "c": {"300 K": [0.014, 0.14, 1.3, 9.2], "600 K": [0.012, 0.12, 1.1, 8.0], "900 K": [0.0092, 0.092, 0.89, 6.6]}}, "fermi_level_above_the_conduction_band_bottom_eV": {"300 K": [-0.1, -0.03, 0.04, 0.22], "600 K": [-0.25, -0.13, 0.0, 0.2], "900 K": [-0.44, -0.26, -0.07, 0.15]}, "conductivity_mass_in_electron_masses": {"300 K": [1.4, 1.4, 1.5, 2.1], "600 K": [1.6, 1.6, 1.7, 2.4], "900 K": [2.1, 2.1, 2.2, 2.9]}, "seebeck_mass_in_electron_masses": {"300 K": [1.3, 1.3, 1.3, 1.5], "600 K": [1.4, 1.4, 1.4, 1.5], "900 K": [1.5, 1.5, 1.5, 1.5]}, "highest_power_factor_over_relaxation_time_1e10_W_per_m_K2_s": {"300 K": 4.4, "600 K": 11, "900 K": 16}, "doping_at_that_power_factor_per_cm3": {"300 K": 1e+20, "600 K": 3e+20, "900 K": 5e+20}, "seebeck_coefficient_at_that_power_factor_microvolt_per_K": {"300 K": -139, "600 K": -151, "900 K": -170}, "gap_of_these_bands_eV": 4.53}, "ground_state": {"method": "r²SCAN", "program": "dft", "energy_above_hull_meV_per_atom": 41, "magnetic_order": "none"}, "notes_on_the_results": {"notes": ["The bands are r²SCAN's, corrected by a fit to HSE06's own levels at 51 k-points. Near the edges the fit misses a point that is left out of it by about 3 meV, on average.", "The bands have a gap of 4.53 eV, against a gap of 3.47 eV in r²SCAN with spin–orbit coupling. HSE06 places f bands only roughly, so these results would be unreliable if the narrow f bands of La lay near a band edge, which this calculation doesn't tell.", "Within 0.3 eV of their bottom, the conduction bands have minima at Γ (one valley)."]}, "run_times": {"this_property": ["r²SCAN+SOC single point with band energies, 2 runs (9 atoms, 96 k-points): 11 s (bands at 55 k-points) and 18 s (bands at 114 k-points) on 16 vCPUs (AMD EPYC).", "r²SCAN+SOC single point with band energies, 2 runs (9 atoms, 96 k-points): 15 s (bands at 8 k-points) and 17 s (bands at 13 k-points) on 4 vCPUs (AMD EPYC).", "Gaussian-process model of a hybrid's correction to the bands, 3 runs: 1 to 3 s each on 4 vCPUs (Intel Xeon), summing to 6 s.", "HSE06+SOC single point with band energies, 2 runs (9 atoms, 4×4×4 k-mesh, light settings): 1.8 min (bands at 21 k-points) and 1.9 min (bands at 17 k-points) on 16 vCPUs (AMD EPYC).", "BoltzTraP2, band interpolation and Boltzmann transport (9 atoms, 22 bands, 145 irreducible k-points): 12 s on 4 vCPUs (Intel Xeon).", "BoltzTraP2, band interpolation and search for valleys (9 atoms, 22 bands, 145 irreducible k-points): 3 s on 4 vCPUs (Intel Xeon).", "Together these used 71 vCPU-minutes."]}}